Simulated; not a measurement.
{"material": "amorphous SiO₂/largely crystalline HfO₂ with an oxide layer of 75% Sn and 25% Ce", "family": "dipole layers between amorphous silica and largely crystalline hafnia", "design": {"dopant": "Sn", "codopant": "Ce", "share": 25}, "added_cations_1e14_per_cm2": {"Ce": 1.81, "Sn": 5.44}, "method": "Learned potentials made this structure. NEP89 quenched the two films, and PET-MAD relaxed them, and then, with every mass set to 25 u, melted the middle of the stack at 5000 K, held it at 3200 K for 4.5 ps, cooled it to 1400 K in 9 ps and then to 100 K, and relaxed it. r²SCAN at 500 eV (PAW, Γ point, dipole correction) then relaxed it for up to 12 steps, towards 0.12 eV/Å. Atoms tagged 0 stayed where the potentials put them, and those tagged 2 moved as one body. The undoped stacks' and crystalline oxides' values were calculated beforehand in the DFT code, with the same PAW files. A threshold shift is the vacuum step of a blank, which is the same stack with a layer of HfO₂, less this stack's.", "check_against_measurements": "This method missed its check: for six elements, differences between mean shifts were 0.32 V off, where 0.25 was allowed and predicting no change gives 0.44. That supports a large change's direction, and not its size. The other quantities are unchecked. No measured shift was compared for Ce. No measured shift was compared for Sn.", "limits": "There is no silicon channel, gate metal or fixed charge, and the layer was put at the interface by hand. The potentials have no explicit long-range electrostatics. PET-MAD's energies favour large dipoles more than r²SCAN's do, so it probably exaggerates differences between layers. The slab's free faces can set its gap. The melt's height is fixed by an assumed volume for each oxide, which the added thickness mostly repeats.", "note": "This is one small glass. Its step scatters from glass to glass by 0.6 to 1.2 V, depending on the layer, so only the mean of many is a prediction. A state's shares are as the DFT code divides it among the atoms, and another division would give other shares.", "zero_of_the_shifts": "The blank only adds HfO₂ to HfO₂, which should shift nothing, yet its vacuum step lies 0.26 ± 0.05 V from that of the stack with no layer, for an unknown cause. So the zero of these shifts is unsure by about that much, and those from the blank were mostly more negative than the measured ones. This layer's mean shift is negative from the blank and positive from the stack with no layer, so the calculation doesn't show which way it moves a threshold.", "threshold_shift_of_all_cells_V": {"mean": -0.17, "standard_error": 0.061, "cells": 120, "mean_from_the_stack_with_no_layer": 0.108}, "r2SCAN": {"vacuum_step_hafnia_less_silica_eV": -1.44, "slab_gap_eV": 1.392, "highest_filled_state_shares": {"O": 0.95, "Si": 0.0, "Hf": 0.04, "Sn": 0.0, "Ce": 0.01}, "lowest_empty_state_shares": {"O": 0.04, "Si": 0.0, "Hf": 0.0, "Sn": 0.0, "Ce": 0.96}, "threshold_shift_V": -0.145, "largest_force_left_eV_per_angstrom": 0.084, "dopants": {"Ce": {"effective_coordination_number": 5.28, "oxygen_bond_angstrom": 2.269, "share_of_its_oxygens_on_Si": 0.15, "share_of_its_oxygens_on_Hf": 0.77}, "Sn": {"effective_coordination_number": 5.35, "oxygen_bond_angstrom": 2.063, "share_of_its_oxygens_on_Si": 0.33, "share_of_its_oxygens_on_Hf": 0.52}}, "Si_O_Si_bridges": 42, "oxygens_on_one_Si": 12, "O_O_bonds": 0}, "structure_from_the_learned_potentials": {"cell_angstrom": [10.5, 10.5, 29.0], "elements": "O O Si O O O O Si O O O Si O O O Si O Si Si O O O O O O O Si O Si Si O O O Si O O Si O Si O Si O O O O Si O O Si O Si O O O O Si O O Si O O Si Si O O Si Si O Si Si O O O Hf O Hf O Hf Hf Hf Hf Hf O O O O O Hf O O O O O O O Hf O Hf O Hf O Hf O O Hf O Hf O Hf O O O Hf O O O O Hf O O O O O Hf O Hf Hf O O O Hf O Hf O O O O Hf O Hf O O O O Sn O Sn O O Sn O O O O Sn O O O O O Sn Ce O O O O Ce Sn", "tags": "011101100111100111110100110110010101000001100110000011000111101100001101111222121222221211121211222122211122121111222122121211211211111122222121111111111111111111111111", "positions_angstrom": [[8.967, 6.445, 8.176], [2.428, 7.167, 17.155], [9.72, 4.119, 11.595], [4.999, 6.749, 9.758], [9.405, 0.626, 8.062], [4.472, 7.305, 14.416], [9.148, 4.926, 10.302], [9.169, 3.607, 6.307], [5.308, 5.463, 5.348], [1.294, 7.548, 14.627], [6.376, 9.016, 13.718], [5.168, 8.033, 13.162], [4.108, 8.727, 12.182], [7.286, 8.563, 7.939], [1.901, 3.538, 7.589], [0.763, 0.64, 12.0], [8.28, 10.284, 10.555], [2.837, 3.782, 8.931], [9.545, 10.373, 9.535], [2.972, 9.503, 9.789], [4.008, 9.13, 7.428], [4.311, 4.178, 8.478], [6.119, 5.39, 7.781], [0.86, 5.498, 8.849], [3.97, 0.723, 11.515], [6.065, 0.389, 15.552], [3.455, 10.267, 8.424], [7.272, 0.839, 12.84], [3.211, 9.785, 11.378], [6.698, 5.622, 6.229], [3.082, 10.198, 5.267], [0.253, 0.576, 10.413], [2.336, 0.606, 7.6], [6.885, 9.561, 15.201], [7.866, 4.524, 5.882], [1.5, 1.961, 12.596], [9.377, 0.523, 6.435], [7.292, 7.122, 5.873], [1.704, 3.716, 5.986], [3.676, 7.601, 5.133], [1.979, 0.696, 6.005], [1.796, 9.881, 12.117], [6.002, 7.024, 12.247], [3.804, 6.419, 7.313], [4.608, 0.813, 8.947], [1.34, 5.492, 10.501], [5.581, 2.569, 10.701], [8.884, 2.026, 5.983], [8.414, 7.812, 8.85], [9.402, 3.874, 7.892], [4.685, 5.792, 8.504], [0.396, 0.261, 5.858], [2.823, 5.054, 10.063], [9.585, 4.895, 13.049], [2.661, 4.949, 5.423], [9.754, 5.168, 8.797], [0.123, 4.007, 5.625], [0.794, 4.087, 11.199], [5.702, 3.745, 11.812], [6.754, 3.389, 13.016], [7.579, 7.322, 10.182], [7.172, 8.71, 6.306], [7.924, 2.272, 12.988], [2.928, 2.478, 9.882], [8.358, 9.813, 5.936], [4.127, 9.036, 5.812], [3.829, 6.07, 5.73], [2.122, 2.226, 5.429], [6.291, 6.532, 10.746], [4.316, 1.694, 10.262], [5.762, 9.239, 5.64], [9.702, 8.768, 9.133], [0.479, 4.355, 20.216], [2.86, 6.411, 15.294], [8.962, 9.305, 18.23], [3.766, 9.472, 22.332], [0.264, 5.591, 23.812], [2.013, 1.636, 23.436], [3.743, 8.554, 18.299], [7.261, 4.228, 22.342], [5.432, 5.898, 19.78], [2.014, 6.888, 23.44], [9.004, 5.638, 21.861], [7.266, 8.036, 23.867], [9.002, 0.387, 21.849], [0.264, 8.034, 23.863], [3.755, 9.754, 20.106], [0.263, 4.225, 22.338], [7.254, 4.506, 20.139], [2.065, 4.775, 14.412], [0.329, 10.277, 16.326], [5.516, 8.358, 22.052], [3.564, 6.998, 19.772], [2.013, 5.637, 21.857], [3.789, 4.513, 20.241], [0.488, 3.23, 18.374], [7.261, 2.783, 23.865], [7.263, 9.474, 22.332], [9.01, 3.112, 22.049], [7.319, 3.205, 18.358], [9.013, 8.358, 22.048], [0.262, 9.473, 22.334], [7.258, 0.341, 23.807], [7.251, 9.769, 20.201], [4.368, 0.862, 16.326], [8.504, 1.495, 17.65], [9.009, 1.637, 23.435], [5.512, 3.111, 22.051], [1.92, 0.46, 19.727], [5.515, 5.64, 21.859], [0.134, 6.781, 19.184], [8.739, 2.43, 14.445], [2.777, 3.132, 13.573], [10.449, 2.941, 16.302], [3.765, 0.338, 23.805], [2.015, 3.108, 22.046], [0.264, 2.781, 23.858], [8.99, 0.349, 19.637], [5.511, 0.388, 21.847], [3.764, 8.033, 23.863], [7.236, 1.777, 19.785], [2.014, 8.358, 22.048], [7.173, 7.103, 20.087], [5.515, 6.887, 23.445], [3.581, 9.644, 16.566], [3.764, 3.196, 18.693], [5.511, 1.634, 23.435], [8.985, 2.705, 11.816], [5.574, 9.708, 18.294], [0.255, 0.34, 23.805], [5.522, 0.607, 19.77], [2.251, 1.882, 18.108], [1.876, 5.849, 19.727], [5.229, 1.908, 17.907], [0.998, 6.645, 11.565], [0.133, 1.671, 19.53], [7.26, 5.591, 23.823], [9.012, 6.888, 23.444], [3.76, 2.78, 23.865], [3.764, 4.224, 22.339], [2.011, 0.385, 21.853], [5.383, 7.148, 18.092], [3.763, 5.59, 23.814], [6.827, 8.339, 16.248], [7.17, 8.372, 18.414], [6.388, 4.937, 10.963], [9.403, 1.053, 15.908], [3.818, 1.793, 20.101], [10.048, 0.324, 13.005], [10.444, 6.785, 13.388], [9.14, 4.135, 18.437], [4.393, 5.235, 16.039], [8.98, 7.936, 12.784], [4.26, 3.907, 12.521], [9.247, 4.25, 15.313], [9.644, 6.153, 15.29], [7.484, 4.068, 16.305], [3.502, 2.034, 15.009], [8.43, 10.019, 14.963], [0.198, 9.852, 20.307], [8.44, 9.78, 12.502], [6.228, 5.955, 16.332], [1.835, 9.357, 18.485], [8.012, 6.54, 17.791], [5.558, 4.434, 18.309], [2.122, 4.478, 18.218], [0.406, 8.385, 17.14], [8.828, 5.855, 19.63]]}, "structure_after_r2SCAN": {"cell_angstrom": [10.5, 10.5, 29.0], "elements": "O O Si O O O O Si O O O Si O O O Si O Si Si O O O O O O O Si O Si Si O O O Si O O Si O Si O Si O O O O Si O O Si O Si O O O O Si O O Si O O Si Si O O Si Si O Si Si O O O Hf O Hf O Hf Hf Hf Hf Hf O O O O O Hf O O O O O O O Hf O Hf O Hf O Hf O O Hf O Hf O Hf O O O Hf O O O O Hf O O O O O Hf O Hf Hf O O O Hf O Hf O O O O Hf O Hf O O O O Sn O Sn O O Sn O O O O Sn O O O O O Sn Ce O O O O Ce Sn", "tags": "011101100111100111110100110110010101000001100110000011000111101100001101111222121222221211121211222122211122121111222122121211211211111122222121111111111111111111111111", "positions_angstrom": [[8.967, 6.445, 8.176], [2.237, 7.142, 16.969], [9.687, 4.149, 11.553], [4.973, 6.813, 9.713], [9.405, 0.626, 8.062], [4.407, 7.425, 14.278], [9.152, 4.988, 10.289], [9.169, 3.607, 6.307], [5.308, 5.463, 5.348], [1.226, 7.815, 14.478], [6.278, 9.104, 13.344], [5.088, 8.038, 12.953], [3.989, 8.609, 11.957], [7.286, 8.563, 7.939], [1.901, 3.538, 7.589], [0.701, 0.652, 11.971], [8.236, 10.257, 10.461], [2.836, 3.785, 8.921], [9.534, 10.35, 9.496], [2.853, 9.537, 9.743], [4.008, 9.13, 7.428], [4.316, 4.178, 8.493], [6.119, 5.39, 7.781], [0.86, 5.498, 8.849], [3.914, 0.688, 11.495], [5.773, 0.511, 15.08], [3.455, 10.267, 8.424], [7.176, 0.919, 12.586], [3.106, 9.784, 11.323], [6.698, 5.622, 6.229], [3.082, 10.198, 5.267], [0.213, 0.55, 10.398], [2.336, 0.606, 7.6], [6.669, 9.723, 14.837], [7.866, 4.524, 5.882], [1.4, 2.006, 12.481], [9.377, 0.523, 6.435], [7.292, 7.122, 5.873], [1.704, 3.716, 5.986], [3.676, 7.601, 5.133], [1.979, 0.696, 6.005], [1.731, 9.895, 12.134], [5.928, 6.897, 12.208], [3.804, 6.419, 7.313], [4.608, 0.813, 8.947], [1.345, 5.539, 10.469], [5.526, 2.554, 10.666], [8.884, 2.026, 5.983], [8.414, 7.812, 8.85], [9.402, 3.874, 7.892], [4.685, 5.792, 8.504], [0.396, 0.261, 5.858], [2.817, 5.063, 10.054], [9.472, 4.959, 12.967], [2.661, 4.949, 5.423], [9.754, 5.168, 8.797], [0.123, 4.007, 5.625], [0.793, 4.169, 11.258], [5.609, 3.816, 11.662], [6.664, 3.504, 12.857], [7.568, 7.344, 10.184], [7.172, 8.71, 6.306], [7.792, 2.352, 12.767], [2.893, 2.484, 9.885], [8.358, 9.813, 5.936], [4.127, 9.036, 5.812], [3.829, 6.07, 5.73], [2.122, 2.226, 5.429], [6.27, 6.532, 10.669], [4.267, 1.673, 10.256], [5.762, 9.239, 5.64], [9.719, 8.748, 9.115], [0.275, 4.595, 19.624], [2.731, 6.548, 15.077], [8.779, 9.437, 17.677], [3.592, 9.656, 21.762], [0.091, 5.774, 23.241], [1.839, 1.819, 22.865], [3.588, 8.69, 17.868], [7.088, 4.412, 21.772], [5.269, 6.035, 19.239], [1.841, 7.071, 22.87], [8.83, 5.822, 21.29], [7.092, 8.219, 23.296], [8.828, 0.571, 21.278], [0.09, 8.217, 23.292], [3.591, 9.952, 19.571], [0.09, 4.408, 21.767], [7.156, 4.653, 19.569], [1.811, 5.11, 14.006], [0.286, 10.427, 15.922], [5.343, 8.541, 21.481], [3.457, 7.181, 19.364], [1.839, 5.821, 21.286], [3.6, 4.693, 19.648], [0.347, 3.349, 17.872], [7.088, 2.966, 23.294], [7.09, 9.657, 21.762], [8.837, 3.295, 21.478], [7.179, 3.346, 17.834], [8.839, 8.541, 21.478], [0.089, 9.656, 21.763], [7.084, 0.524, 23.236], [7.094, 9.929, 19.628], [4.075, 0.947, 15.889], [8.457, 1.655, 17.15], [8.836, 1.821, 22.864], [5.338, 3.295, 21.48], [1.741, 0.604, 19.183], [5.341, 5.823, 21.288], [-0.046, 6.971, 18.626], [8.584, 2.544, 14.2], [2.56, 3.386, 13.285], [10.458, 3.062, 15.812], [3.592, 0.522, 23.235], [1.842, 3.292, 21.475], [0.09, 2.965, 23.287], [8.832, 0.51, 19.078], [5.337, 0.572, 21.276], [3.59, 8.216, 23.292], [7.077, 1.934, 19.244], [1.84, 8.542, 21.478], [7.013, 7.247, 19.551], [5.342, 7.07, 22.874], [3.364, 9.67, 16.078], [3.622, 3.337, 18.122], [5.338, 1.817, 22.865], [8.921, 2.749, 11.644], [5.39, 9.835, 17.789], [0.082, 0.524, 23.234], [5.358, 0.787, 19.218], [2.124, 1.951, 17.567], [1.771, 6.035, 19.098], [5.072, 2.01, 17.37], [1.004, 6.735, 11.48], [-0.004, 1.842, 19.072], [7.087, 5.775, 23.252], [8.839, 7.072, 22.874], [3.587, 2.964, 23.294], [3.59, 4.408, 21.768], [1.837, 0.569, 21.282], [5.172, 7.251, 17.558], [3.59, 5.774, 23.244], [6.614, 8.47, 15.828], [6.999, 8.506, 17.912], [6.345, 4.928, 10.749], [9.387, 1.152, 15.419], [3.68, 1.996, 19.567], [9.968, 0.396, 12.984], [10.467, 6.856, 13.263], [9.017, 4.306, 17.791], [4.171, 5.23, 15.631], [8.983, 8.001, 12.698], [4.166, 4.05, 12.342], [9.156, 4.401, 15.062], [9.737, 6.27, 15.149], [7.298, 4.242, 15.805], [3.268, 2.304, 14.719], [8.234, 10.124, 14.678], [0.007, 9.996, 19.723], [8.364, 9.829, 12.404], [6.034, 6.072, 15.823], [1.679, 9.45, 18.018], [7.792, 6.642, 17.269], [5.428, 4.54, 17.799], [1.966, 4.571, 17.664], [0.228, 8.491, 16.701], [8.702, 5.995, 19.078]]}, "run_times": ["melt and quench of 2 cells with the learned potential PET-MAD, 64 runs (168 atoms): 2,030 to 7,468 s each on 4 vCPUs (AMD EPYC, Intel Xeon).", "r²SCAN relaxation, 128 runs (168 atoms): 374 to 7,427 s each on 16 vCPUs (AMD EPYC, Intel Xeon).", "HSE06 single point, 3 runs (168 atoms): 549 to 1,929 s each on 16 vCPUs (AMD EPYC, Intel Xeon)."]}